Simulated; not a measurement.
{"formula": "C15H11BrO3S", "space_group": "P-1", "property": "band gap", "method": {"name": "HSE06, without phonons or spin–orbit coupling, but for the values that name the coupling", "program": "dft", "known_error": ""}, "notes": ["HSE06's band edges were sought on its k-mesh, at points where the ground state's bands lie at or near their edges, and where its own levels pointed to a narrower gap. So a place that symmetry doesn't fix is usually taken from those bands, and is only rough.", "Coordinates of k are in the reciprocal axes of the conventional cell."], "values": {"band_gap_eV": 3.9, "gap_type": "indirect, but nearly direct", "valence_top_at": "near k = (−0.25, 0.21, 0.04)", "conduction_bottom_at": "zone-boundary point k = (0.5, 0.5, 0.5)", "least_direct_gap_eV": 3.92, "least_direct_gap_at": "near k = (0.24, −0.22, 0)", "band_gap_with_spin_orbit_eV": 3.9}, "structure": {"cell": {"a": 7.393, "b": 9.117, "c": 9.792, "alpha": 84.71, "beta": 88.84, "gamma": 79.14}, "sites": [["C", "2i", 0.0326, 0.485, 0.2881], ["C", "2i", 0.0304, 0.6695, 0.0895], ["C", "2i", 0.0586, 0.1988, 0.0044], ["C", "2i", 0.0591, 0.3954, 0.7991], ["C", "2i", 0.1549, 0.053, 0.3581], ["C", "2i", 0.1807, 0.9069, 0.3215], ["C", "2i", 0.2169, 0.4272, 0.2648], ["C", "2i", 0.2145, 0.6067, 0.0682], ["C", "2i", 0.2156, 0.0699, 0.4872], ["C", "2i", 0.2601, 0.7842, 0.4118], ["C", "2i", 0.2827, 0.1685, 0.6709], ["C", "2i", 0.3071, 0.4879, 0.154], ["C", "2i", 0.2963, 0.9498, 0.5792], ["C", "2i", 0.3182, 0.8033, 0.5416], ["C", "2i", 0.3375, 0.017, 0.6984], ["H", "2i", 0.0409, 0.5605, 0.6262], ["H", "2i", 0.0459, 0.8406, 0.9291], ["H", "2i", 0.0922, 0.1484, 0.2902], ["H", "2i", 0.128, 0.1058, 0.9484], ["H", "2i", 0.1636, 0.2286, 0.0676], ["H", "2i", 0.1398, 0.8873, 0.2201], ["H", "2i", 0.2898, 0.3372, 0.334], ["H", "2i", 0.2871, 0.6552, 0.9836], ["H", "2i", 0.2783, 0.6722, 0.379], ["H", "2i", 0.378, 0.7075, 0.6108], ["H", "2i", 0.4513, 0.4445, 0.1356], ["O", "2i", 0.2071, 0.2031, 0.5426], ["O", "2i", 0.352, 0.4357, 0.6617], ["O", "2i", 0.3966, 0.273, 0.8821], ["S", "2i", 0.2921, 0.3264, 0.759], ["Br", "2i", 0.4445, 0.9092, 0.8562]], "relaxed_in": "r²SCAN+rVV10", "starting_structure": "a measured one from the Crystallography Open Database"}, "ground_state": {"method": "r²SCAN+rVV10", "program": "dft", "energy_above_hull_meV_per_atom": 270, "band_gap_eV": 3.19, "magnetic_order": "none"}, "notes_on_the_results": {"notes": ["Spin–orbit coupling doesn't change the gap in r²SCAN on this structure, and so is taken not to change HSE06's.", "The remaining notes are on the crystal's structure and ground state.", "Its volume ends 6% smaller than in the measured structure from which it began. The calculation leaves out thermal and zero-point expansion."]}, "run_times": {"this_property": ["HSE06 single point with band energies (62 atoms, 8 k-points, bands at 7 k-points): 52 s on 16 vCPUs (Intel Xeon).", "r²SCAN single point, 2 runs (62 atoms): 17 s (18 k-points) and 35 s (60 k-points) on 16 vCPUs (Intel Xeon).", "r²SCAN single point with band energies, 3 runs (62 atoms, 18 k-points): from 11 s (bands at 30 k-points) to 46 s (bands at 96 k-points) on 16 vCPUs, summing to 86 s.", "r²SCAN+SOC single point with band energies (62 atoms, 18 k-points, with a search for the band edges over many further k-points): 35 s on 16 vCPUs (Intel Xeon).", "Together these used 60 vCPU-minutes.", "Of these, the runs added for a study of the band edges with spin–orbit coupling (methods run: r²SCAN, r²SCAN+SOC) used 46 vCPU-minutes.", "A calculation may also rest on runs that weren't added for it."]}}